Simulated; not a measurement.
{"formula": "MoCoNi14", "space_group": "Amm2", "property": "magnetic ground state among collinear orders", "method": {"name": "r²SCAN", "program": "dft", "known_error": "On metals of V to Ni other than oxides and halides in our tests, it told rightly whether a magnet has a net moment or is an antiferromagnet in 82 of 96, made strong magnets' net moments 14% too large on average, and gave moments to 13 of 22 that have no magnetic order. Its competing phases and elements may have used any of our builds. Put on one zero, their energies agreed within 0.13 meV per atom in nine of ten, but about one magnetic run in fifty ended in another state."}, "notes": ["The moments are spins alone, and a site's is that within a sphere whose radius is about 0.4 of its atom's shortest bond.", "A label such as Ni1 counts that element's sites, in the structure's order.", "Moments that are too large can reverse the polarisation's sign, as they do in iron.", "r²SCAN puts the magnetic metals Cr, Fe and Co too low in energy beside many of their compounds, so one that has been made can seem unstable, most of all where that element is among its competing phases.", "In our tests r²SCAN made most magnetic metals' net moments too large, a few by over half. A weak moment can be several times too large, and even a large one may not be real."], "caution": "Some of these results are doubtful; see the notes after them.", "values": {"magnetic_order": "ferromagnetic", "kind_of_order_is_decided_in_this_method": true, "net_moment_μB_per_formula_unit": 9.56, "magnetisation_T": 0.64, "site_moments_μB": {"Mo": -0.14, "Co": 1.62, "Ni1": 0.74, "Ni2": 0.76, "Ni3": 0.92, "Ni4": 0.53, "Ni5": 0.31, "Ni6": 0.81, "Ni7": 0.59}, "spin_polarisation_at_fermi_level_percent": -66, "list_of_orders": [{"order": "parallel spins", "energy_meV_per_magnetic_atom": 0}, {"order": "spins opposed in none of the Ni1–Ni4 pairs at 2.47 Å, none of the Ni3–Ni7 pairs at 2.47 Å, none of the Ni4–Ni6 pairs at 2.47 Å and all of the Co–Ni3 pairs at 2.47 Å", "energy_meV_per_magnetic_atom": 23}, {"order": "spins opposed in all of the Ni1–Ni4 pairs at 2.47 Å, none of the Ni3–Ni7 pairs at 2.47 Å, none of the Ni4–Ni6 pairs at 2.47 Å and none of the Co–Ni3 pairs at 2.47 Å (0.3 to 0.8 μB on Ni)", "energy_meV_per_magnetic_atom": 40}]}, "structure": {"cell": {"a": 8.137, "b": 4.956, "c": 8.6}, "sites": [["Mo", "2a", 0, 0, 0], ["Co", "2a", 0, 0, 0.4981], ["Ni", "2b", 0.5, 0, 0.3315], ["Ni", "2b", 0.5, 0, 0.8311], ["Ni", "4c", 0.2489, 0, 0.6635], ["Ni", "4c", 0.2527, 0, 0.1652], ["Ni", "4d", 0, 0.2479, 0.25], ["Ni", "4e", 0.5, 0.2501, 0.5814], ["Ni", "8f", 0.2521, 0.2477, 0.4143]], "relaxed_in": "r²SCAN", "starting_structure": "a calculated one from the Alexandria database"}, "ground_state": {"method": "r²SCAN", "program": "dft", "energy_above_hull_meV_per_atom": 74}, "notes_on_the_results": {"notes": ["By their coarse meshes of k-points, the list's energies can be several meV off.", "The polarisation is averaged over about 0.1 eV, and is negative since it favours the minority spin.", "This is the lowest state found from 50 collinear starts. The list's distances and energies, per magnetic atom, are from rougher runs with fewer k-points, on the structure relaxed from parallel spins. With the two compared states relaxed and with the full k-points, the best other state lies 23 meV per magnetic atom higher. The list leaves out further states, from +46 up. The atoms that count as magnetic here are all of the Co and 6/7 of the Ni."]}}